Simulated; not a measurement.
{"formula": "Ti5Tc4Cu", "space_group": "P4/mmm", "property": "electric field gradients and quadrupole couplings", "method": {"name": "r²SCAN", "program": "dft", "known_error": "In our tests on 74 crystals, 83 quadrupole couplings of various elements lay typically 10% from the measured ones, and within 25% four times in five, though small ones can be far off."}, "notes": ["The gradients are for atoms at rest. Vzz is the tensor's principal value of largest size. A coupling is the size of eQVzz/h, for the isotope's tabulated quadrupole moment Q (Stone, IAEA, INDC(NDS)-0833, 2021). A site's number counts its element's sites in the structure's order."], "values": {"sites": {"Ti1": {"Vzz_1e21_V_per_m2": 0.0}, "Ti2": {"Vzz_1e21_V_per_m2": -0.48, "asymmetry": 0.0, "isotope": "49Ti", "quadrupole_coupling_size_MHz": 2.85, "highest_NQR_line_MHz": 0.611}, "Ti3": {"Vzz_1e21_V_per_m2": 2.97, "asymmetry": 0.0, "isotope": "49Ti", "quadrupole_coupling_size_MHz": 17.7, "highest_NQR_line_MHz": 3.8}, "Tc1": {"Vzz_1e21_V_per_m2": -0.43, "asymmetry": 0.0, "isotope": "99Tc", "quadrupole_coupling_size_MHz": 1.35, "highest_NQR_line_MHz": 0.225}, "Tc2": {"Vzz_1e21_V_per_m2": 4.21, "asymmetry": 0.0, "isotope": "99Tc", "quadrupole_coupling_size_MHz": 13.1, "highest_NQR_line_MHz": 2.19}, "Cu": {"Vzz_1e21_V_per_m2": -2.67, "asymmetry": 0.0, "Vzz_axis": "along c (towards a neighbouring Tc)", "isotope": "63Cu", "quadrupole_coupling_size_MHz": 14.2, "highest_NQR_line_MHz": 7.11}}}, "structure": {"cell": {"a": 3.11, "c": 15.22}, "sites": [["Ti", "1a", 0, 0, 0], ["Ti", "2g", 0, 0, 0.201], ["Ti", "2g", 0, 0, 0.397], ["Tc", "2h", 0.5, 0.5, 0.1019], ["Tc", "2h", 0.5, 0.5, 0.3067], ["Cu", "1d", 0.5, 0.5, 0.5]], "relaxed_in": "r²SCAN", "starting_structure": "a calculated one from the Open Quantum Materials Database"}, "ground_state": {"method": "r²SCAN", "program": "dft", "energy_above_hull_meV_per_atom": 17, "magnetic_order": "none"}, "notes_on_the_results": {"notes": ["By Löwdin's projections, Cu's d orbitals hold 9.65 electrons, and dxy + dx²−y² − (dxz + dyz)/2 − dz² is +0.04, with z along the axis of Vzz. These counts move charge from anions to cations, so they compare only between sites with like neighbours, and to about 0.03 electron. A positive imbalance makes Vzz more positive, but uneven p orbitals, which aren't counted, often outweigh it.", "At Ti1, Vzz is under 0.005 in size, and is counted as zero.", "At Ti2, Ti3, Tc1 and Tc2, a coarser mesh of k-points may change the gradient by up to a quarter, or by 0.04 × 10²¹ V/m² where it is small."]}, "run_times": {"this_property": ["r²SCAN single point with electric field gradients (10 atoms, 2,704 k-points): 44 s on 16 vCPUs (Intel Xeon).", "r²SCAN single point with electric field gradients (10 atoms, 1,200 k-points): 49 s on 4 vCPUs (Intel Xeon).", "r²SCAN single point (10 atoms, 576 k-points): 52 s on 4 vCPUs (Intel Xeon).", "Together these used 18 vCPU-minutes."]}}